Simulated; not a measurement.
{"formula": "Ga4SbAs3", "space_group": "P-43m", "property": "point defect", "of": {"defect": "V on Ga's site"}, "method": {"name": "r²SCAN+rVV10 supercell at one k-point, searched from several starting structures in PBEsol, corrected for its size, and set against HSE06's band edges, with the energies of the states that are stable or nearly so from a larger supercell of 96 atoms", "program": "VASP 6.6.1, with our DFT code for the band edges and the permittivity, and pydefect 0.10.1 for the correction", "known_error": "Twenty-nine levels of Ti to Cu, nearly all in tetrahedral semiconductors, were 0.2 eV from measured ones on average, but both in gaps of over 3.5 eV were 0.8 too high; formation energies were 0.5 eV off for Schottky and Frenkel pairs, nearly all in halides, and a like calculation of neutral oxygen vacancies was 0.8 eV off; those tests had no larger supercell."}, "notes": ["Charges from +2 to −4 were calculated, in a supercell of 48 atoms whose images lie 10.0 Å apart. There, at one mean-value k-point, away from Γ, VASP relaxed 38 defect structures with PBEsol, and then, with r²SCAN+rVV10, the best at each charge that the defect held. A relaxation stops, often at its first step in the second functional, once it is predicted to gain under 4 meV more in the first or 8 meV in the second, and that gain is counted. One that runs out of steps may have up to 50 meV left. The size correction (after Kumagai and Oba) uses a static permittivity of 13.4, from our DFT code's perturbation theory with r²SCAN. That functional gives this crystal a direct gap of only 0.49 eV, so the permittivity is a rough one, from a coarse k-mesh that avoids the points of high symmetry.", "Where V has a partly filled d or f shell, its levels are less sure, since r²SCAN misplaces such a shell.", "Only the nearest neighbours are listed, so longer bonds may be left out.", "The remaining notes are on the crystal's structure and ground state.", "With spin–orbit coupling a gap in r²SCAN+rVV10 is usually too narrow, so it needn't be nearer the real one than the gap without."], "caution": "Some of these results are doubtful; see the notes after them.", "values": {"host_band_gap_eV": 0.83, "stable_charges": [0], "transition_levels": [], "formation_energy_with_fermi_level_at_valence_band_top_eV": {"+1": 1.9, "0": 1.38, "-1": 2.27, "-2": 3.96}, "formation_energy_with_fermi_level_in_mid_gap_eV": 1.38, "growth_for_these_energies": {"favours_the_defect": "most", "chemical_potentials_from_elements_at_0_K_eV": {"V": -0.65, "Ga": -0.19}, "in_equilibrium_with": ["the phases into which the crystal would decompose, in its place", "solid GaSb from the Materials Project", "solid VAs from the Materials Project"]}, "unpaired_electrons": {"0": 2}}, "structure": {"cell": {"a": 5.764}, "sites": [["Ga", "4e", 0.2584, 0.2584, 0.2584], ["Sb", "1a", 0, 0, 0], ["As", "3c", 0, 0.5, 0.5]], "relaxed_in": "r²SCAN+rVV10", "starting_structure": "an ordered model of a disordered alloy, made by putting other elements into a structure from the Materials Project or the Crystallography Open Database and relaxing it with the learned potential PET-OMat"}, "ground_state": {"method": "r²SCAN+rVV10", "program": "our DFT code", "energy_above_hull_meV_per_atom": 29, "magnetic_order": "none"}, "notes_on_the_results": {"notes": ["Aligned by the mean electrostatic potential, HSE06's valence-band top lies 0.15 eV below r²SCAN+rVV10's, and its conduction-band bottom 0.24 eV above r²SCAN+rVV10's, whose gap is 0.45 eV with the supercell's settings. These values leave out spin–orbit coupling, which narrows the ground state's gap by 0.14 eV. Unless it is said below, a deep level stays put while those edges move, so its depth changes by that edge's shift.", "With r²SCAN+rVV10, VASP also relaxed the states that are stable or nearly so in a larger supercell, of 96 atoms whose images lie 14.1 Å apart, and corrected them likewise. That changed their energies by −0.10 eV at 0 and −0.04 eV at −1. The results include those changes, while the structures and any other state's energy are the first cell's. Counting from the valence-band top, the first cell alone gave no level in the gap. A still larger cell might move the formation energy by up to as much again, either way.", "The defect is neutral at every Fermi level, with no level in the gap. No negative state was found to be stable in the gap (though the crossing (0/−1) lies only 0.07 eV inside the conduction band).", "At a charge of 0, with two unpaired electrons and 87% of the atoms' spin on one V, it has 3 As at 2.48 Å and 1 Sb at 2.63 Å, where Ga had 3 As at 2.47 Å and 1 Sb at 2.58 Å.", "These energies put the crystal 29 meV per atom above its competing phases of other formulas, which is within the functional's error, so it is taken as level with them, which narrows the chemical potentials' range or fixes them.", "With the Fermi level at the valence-band top, the formation energy is 2.70 eV at a charge of +2, 6.30 eV at −3 and 9.19 eV at −4. By these runs those charges are never stable, and in a larger cell the defect may not keep them.", "The remaining notes are on the crystal's structure and ground state.", "In r²SCAN+rVV10, a gap as narrow as this crystal's is often half the real one, or less."]}, "run_times": {"this_property": ["Our DFT code, r²SCAN single point, 2 runs (8 atoms): 6 s (54 k-points) and 8 s (256 k-points) on 4 vCPUs (AMD EPYC).", "Our DFT code, r²SCAN single point with band energies, 3 runs (8 atoms): from 4 s (5×5×5 k-mesh, bands at 4 k-points) to 14 s (128 k-points, bands at 48 k-points) on 4 vCPUs (AMD EPYC), summing to 25 s.", "Our DFT code, HSE06 single point with band energies (8 atoms, 5×5×5 k-mesh, bands at 1 k-point): 26 s on 16 vCPUs (AMD EPYC).", "Our DFT code, r²SCAN DFPT permittivity and Born charges with their ground state (8 atoms, 54 k-points): 3.7 min on 4 vCPUs (Intel Xeon Platinum 8259CL).", "Our DFT code, r²SCAN DFPT Γ-point phonons with their ground state (8 atoms, 54 k-points): 6.3 min on 4 vCPUs (AMD EPYC 9R45).", "pydefect, finite-size charge corrections, 38 runs: 1 to 5 s each on 4 vCPUs, summing to 96 s.", "Its runs, timed or not, include those on the perfect crystal, and any on an element, but not those behind its hull of competing phases."]}}